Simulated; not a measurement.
{"formula": "RbPbIBr2", "space_group": "P4/mbm", "property": "Bader charges", "method": {"name": "r²SCAN+rVV10, with Bader's analysis of the density", "program": "our DFT code", "known_error": "In our tests on over 100 crystals, our DFT code's and VASP's mean charges of an element differed by 0.01 e in the median, and by about 0.3 e at most, in perchlorates, where our DFT code's match a calculation with all the electrons."}, "notes": ["A Bader charge is not an oxidation state: in a salt it's usually smaller, and in an alloy it also counts how the atoms share the space.", "Our own script averages the atoms' charges, and gives any maximum of the density on a bond between two like atoms of a non-metal or metalloid to those atoms.", "The values leave out spin–orbit coupling.", "The remaining notes are on the crystal's structure and ground state.", "Without spin–orbit coupling, the gap in r²SCAN+rVV10 of a compound of Pb, Bi or Po can be far wider than the real one, as it is in PbTe and Bi₂Te₃.", "With spin–orbit coupling a gap in r²SCAN+rVV10 is usually too narrow, so it needn't be nearer the real one than the gap without."], "structure": {"cell": {"a": 7.981, "c": 6.326}, "sites": [["Rb", "2c", 0, 0.5, 0.5], ["Pb", "2a", 0, 0, 0], ["I", "2b", 0, 0, 0.5], ["Br", "4g", 0.1664, 0.6664, 0]], "relaxed_in": "r²SCAN+rVV10", "starting_structure": "a calculated one, made by putting other elements into a structure from the Materials Project or the Crystallography Open Database and relaxing it with the learned potential PET-OMat"}, "values": {"mean_charges_e": {"Rb": 0.88, "Pb": 1.14, "I": -0.64, "Br": -0.69}, "mean_basin_volumes_Å3": {"Rb": 32.8, "Pb": 24.8, "I": 56.5, "Br": 42.6}}, "ground_state": {"method": "r²SCAN+rVV10", "program": "our DFT code", "energy_above_hull_meV_per_atom": 41, "magnetic_order": "none"}, "run_times": {"this_property": ["Our DFT code, r²SCAN+rVV10 single point with Bader charges (10 atoms, 96 k-points): 31 s on 4 vCPUs (Intel Xeon)."]}}